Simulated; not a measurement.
{"what": "The least recoil energy that knocks N off a surface, as in sputtering and in the ion step of plasma atomic layer etching", "surface": "bare Cu(111), then modified (added N: 9 in the cell, or 13.7 per nm²)", "kick": "It's given to the N atom, along the outward normal.", "series": "Other records change the material, its ending, the modifier, its coverage, the kicked atoms or the angle.", "method": "Born–Oppenheimer molecular dynamics in plane-wave PAW DFT, with r²SCAN in VASP, a cutoff of 400 eV and no dipole correction. It has a shifted 2×2 mesh, Gaussian smearing of 0.2 eV, whose free energy it follows, and the PAW files Cu and N.", "search": "The kicked atoms are given one common velocity, and the rest start still, at 0 K. Velocity Verlet moves them on VASP's forces, with no thermostat and a time step that keeps each move under about 0.1 Å. As bonds stretch, the electrons are solved again from spin-polarised starts, and a lower state is taken. A trial near the threshold then goes back to about where that state became the lower. The energy that it still gains is added to the outward motion of the kicked atoms and their ligands. A trial ends once the leading atom has turned back, or has come clear, with whatever it carries, by 2.5 Å more than the covalent radii's sum and at least 4 Å, or by 0.8 Å less once it's over the whole slab and pulled by under 0.2 eV/Å. One that does neither in 1.6 ps or 700 steps, or that nears the slab's next image, counts as not leaving. One that is clear counts as leaving if it has energy to spare. That is its kinetic energy along the normal, less the binding that remains and the numerical drift of the total energy, of which a hot molecule, or one with atoms that weren't kicked, is charged only its rise's share. The binding comes from the slab and the fragment calculated apart, each neutral and as it stands. Kicks are tried until one that takes it off and one that doesn't lie within 6%. That assumes that a stronger kick never does less, which can fail where the atom runs into others or can take them with it. Where that seemed likely, a weaker kick was tried too.", "limits": "This is one site and one direction, and counts only the first flight. What leaves is taken to be neutral, and the electrons stay in their lowest state that was found. Their total spin is free to change, which a real flight may be too quick for, and would then cost more. There are no vibrations, which would spread the threshold, and no spin–orbit coupling, which would lower it for a heavy open-shell atom. It isn't the ion energy at which sputtering begins, since an ion passes on only part of its energy, and that has to be turned outwards.", "check_against_measurements": "Three thresholds in r²SCAN were checked against electron-beam damage. A threshold's largest part is the energy to free an atom, which was checked by 24 elements' cohesive energies, without zero-point or spin–orbit terms. In r²SCAN those are a mean of 0.36 eV (6%) off, and the differences between elements 0.51 eV (25%), of which 94% have the right sign. The three thresholds meet the marks that were set beforehand, but those differences miss theirs, of 20%, so a comparison between elemental solids is rough. Its bonds to other elements weren't checked.", "slab": "Cu₆₀N₉, over 66 Å². The slab was cut from the bulk crystal, with 5 atomic layers. The lowest 2 are held at the bulk's places. The modified layer is the lowest, in r²SCAN+rVV10 in our DFT code, of those that learned potentials proposed after 6,984 trial structures. A plasma leaves a layer that is less ordered, and often thicker. Its lattice is r²SCAN+rVV10's, from our DFT code. Its free atoms were relaxed in r²SCAN in VASP, to a largest force of 0.03 eV/Å.", "threshold_in_r²SCAN": {"eV": 6.11, "between_eV": [5.944, 6.271], "found": "as the middle of those two kicks, to within 2.7%", "the_N_leaves_just_above_it_as": "N", "ratio_to_the_frozen_removal_energy": 1.08}, "the_kicked_atoms": {"about": "In r²SCAN, before the kick. Bonds are judged by distance, up to 1.25 times the covalent radii's sum, but none is counted between a compound's cations, and only one for an H on a non-metal. Bader's charges scatter by about 0.1 e between like atoms.", "kicked_mass_Da": 14.0, "depth_of_the_N_under_the_highest_atom_Å": 0.0, "bonds_to_the_rest_Å": {"N–Cu": [1.8, 1.81, 1.84, 1.95]}, "Bader_charges_e": {"the_kicked_N": -1.1, "mean_of_the_atoms_that_hold_it": {"Cu": 0.52}}}, "frozen_removal_energy": {"about": "The energy to take the kicked atoms far away with every atom frozen, theirs and the slab's, as single points on the r²SCAN structure. The slab and the free atoms are each neutral, and each the lowest that a few starting spins led to. The other methods start from r²SCAN's electronic states, and only rVV10 has long-range dispersion. Nothing relaxes, so it's more than a desorption energy.", "eV": {"r²SCAN": 5.66, "r²SCAN+rVV10": 5.77, "PBEsol": 6.47, "RPBE": 5.16}, "the_methods": "agree that it costs energy", "spread_eV": 1.3, "spread_%_of_r²SCAN's": 23.0, "moments_in_r²SCAN_μB": {"free N": 3, "the slab that is left": 0.0}}, "trials_in_r²SCAN": [{"kick_eV": 5.944, "outcome": "the N turned back", "after_fs": 131, "steps_calculated": 57, "highest_rise_Å": 2.71, "gained_by_changes_of_spin_state_eV": 0.01, "drift_of_the_total_energy_%_of_the_kick": 3.5}, {"kick_eV": 6.271, "outcome": "N leaves", "after_fs": 94, "steps_calculated": 45, "highest_rise_Å": 3.52, "binding_that_remains_eV": 0.05, "spare_eV": 0.07, "gained_by_changes_of_spin_state_eV": 0.01, "drift_of_the_total_energy_%_of_the_kick": 3.2}, {"kick_eV": 8.225, "outcome": "N leaves", "after_fs": 47, "steps_calculated": 38, "highest_rise_Å": 3.38, "kinetic_energy_along_the_normal_eV": 2.51, "binding_that_remains_eV": 0.05, "spare_eV": 2.29, "gained_by_changes_of_spin_state_eV": 0.01, "drift_of_the_total_energy_%_of_the_kick": 2.1}], "the_slowest_flight_that_left": {"about": "In r²SCAN, after the kick of 6.271 eV. The rise, the kinetic energy and the pull are along the normal, for the centre of mass of the kicked atoms with any ligands that hung on them, less any that have broken away. Their moment is that within the PAW spheres, which hold only part of it.", "columns": ["fs", "rise_Å", "kinetic_energy_eV", "the_cell's_potential_energy_eV", "pull_back_eV_per_Å", "moment_μB"], "rows": [[5.93, 0.54, 5.36, 0.92, 3.19, 0.0], [12.76, 1.07, 3.43, 2.77, 3.75, 0.61], [20.07, 1.5, 1.86, 4.16, 3.1, 1.04], [32.52, 2.01, 0.87, 4.92, 1.1, 1.62], [48.82, 2.5, 0.51, 5.27, 0.45, 1.79], [71.28, 3.04, 0.36, 5.63, 0.12, 1.88], [93.74, 3.52, 5.6, 0.01, 1.91]], "hardest_pull_eV_per_Å": 3.88, "at_a_rise_of_Å": 0.71, "as_N_comes_clear": {"angle_from_the_normal_deg": 25, "kinetic_energy_of_its_sideways_motion_eV": 0.07, "kinetic_energy_of_the_slab_eV": 0.49, "largest_move_of_an_atom_of_the_slab_Å": 0.46}}, "least_energy_of_a_particle_that_could_give_the_kick": {"about": "By the kinematics of one elastic head-on collision, from the r²SCAN threshold. They hold only for one direct hit from behind the atom, as by an electron that has crossed a thin foil, and aren't thresholds for a plasma's ions.", "an_ion_eV": {"He": 8.83, "Ne": 6.31, "Ar": 7.94, "Kr": 12.4, "Xe": 17.5}, "an_electron_keV": 37.6}, "tests_of_the_method": {"The frozen removal energy in r²SCAN on a shifted 4×4 mesh": {"eV": 5.67, "difference_eV": 0.0, "difference_%": 0.1}}, "structure": {"about": "In Å, with atoms counted from 0.", "cell": [[8.721, 0.0, 0.0], [-4.36, 7.553, 0.0], [0.0, 0.0, 24.8]], "symbols": ["Cu", "Cu", "Cu", "Cu", "Cu", "Cu", "Cu", "Cu", "Cu", "Cu", "Cu", "Cu", "Cu", "Cu", "Cu", "Cu", "Cu", "Cu", "Cu", "Cu", "Cu", "Cu", "Cu", "Cu", "Cu", "Cu", "Cu", "Cu", "Cu", "Cu", "Cu", "Cu", "Cu", "Cu", "Cu", "Cu", "Cu", "Cu", "Cu", "Cu", "Cu", "Cu", "Cu", "Cu", "Cu", "Cu", "Cu", "Cu", "Cu", "Cu", "Cu", "Cu", "Cu", "Cu", "Cu", "Cu", "Cu", "Cu", "Cu", "Cu", "N", "N", "N", "N", "N", "N", "N", "N", "N"], "positions": [[-1.454, 2.518, 2.0], [-1.454, 5.035, 2.0], [-3.634, 6.294, 2.0], [0.727, 1.259, 2.0], [0.727, 3.776, 2.0], [2.907, 0.0, 2.0], [2.907, 2.518, 2.0], [2.907, 5.035, 2.0], [0.727, 6.294, 2.0], [5.087, 1.259, 2.0], [5.087, 3.776, 2.0], [7.267, 0.0, 2.0], [-0.727, 1.259, 4.056], [-0.727, 3.776, 4.056], [-2.907, 5.035, 4.056], [1.454, 0.0, 4.056], [1.454, 2.518, 4.056], [-0.727, 6.294, 4.056], [3.634, 1.259, 4.056], [3.634, 3.776, 4.056], [1.454, 5.035, 4.056], [5.814, 0.0, 4.056], [5.814, 2.518, 4.056], [3.634, 6.294, 4.056], [0.008, 0.014, 6.107], [0.038, 2.452, 6.108], [-2.225, 3.757, 6.154], [-2.186, 6.295, 6.123], [2.191, 1.252, 6.186], [0.011, 5.055, 6.161], [4.353, 0.007, 6.197], [4.351, 2.487, 6.189], [2.191, 3.746, 6.178], [2.101, 6.29, 6.114], [6.521, 1.258, 6.186], [4.363, 4.986, 6.159], [-5.19, 4.258, 11.335], [1.567, 0.042, 10.725], [-1.58, 2.6, 8.654], [-1.415, 5.092, 8.357], [2.959, 0.079, 8.258], [0.852, 3.691, 8.555], [0.755, 6.286, 8.386], [5.053, 1.265, 8.347], [2.975, 2.485, 8.279], [3.026, 4.986, 8.647], [7.197, 0.09, 8.582], [5.1, 6.447, 8.355], [-3.279, 4.392, 12.89], [0.156, -0.601, 12.618], [-0.659, 1.064, 10.742], [-0.342, 2.342, 12.808], [-2.393, 2.678, 11.371], [1.294, 4.977, 10.647], [-0.599, 4.898, 12.588], [3.655, -1.188, 10.603], [1.619, 2.433, 11.011], [2.171, 5.84, 12.774], [1.307, 7.624, 10.929], [5.739, 4.898, 10.522], [0.794, 1.089, 12.054], [-0.675, 3.654, 7.436], [2.016, 8.961, 9.845], [-5.189, 6.32, 7.423], [2.425, 3.615, 9.797], [2.16, -1.213, 9.509], [-1.723, 3.502, 13.001], [3.875, 5.262, 12.977], [0.558, 6.244, 11.971]], "held_atoms": [0, 1, 2, 3, 4, 5, 6, 7, 8, 9, 10, 11, 12, 13, 14, 15, 16, 17, 18, 19, 20, 21, 22, 23], "kicked_atoms": [66], "direction_of_the_kick": [0, 0, 1], "moves_of_over_0.2_Å_by_the_end_of_the_trial_at_6.271_eV": {"Cu 48": [0.36, -0.11, 0.27], "Cu 51": [-0.27, 0.17, 0.21], "Cu 54": [-0.19, -0.14, 0.05], "N 60": [-0.18, 0.1, 0.08], "N 66": [0.51, 0.58, 3.52], "N 67": [0.27, -0.13, -0.06]}}, "run_times": ["r²SCAN relaxation in VASP (69 atoms): 1,674 s on 32 vCPUs (AMD EPYC).", "single point in VASP (r²SCAN), 6 runs (68 to 69 atoms): 389 to 1,057 s each on 32 vCPUs (AMD EPYC, Intel Xeon).", "single points of a free atom or molecule in VASP, in several spin states (r²SCAN) (1 atoms): 18 s on 16 vCPUs (AMD EPYC).", "a leg of a r²SCAN trajectory in VASP, 8 runs (69 atoms): 1,700 to 5,792 s each on 32 vCPUs (AMD EPYC).", "single points in VASP (r²SCAN, r²SCAN+rVV10, PBEsol, RPBE), 2 runs (68 to 69 atoms): 388 to 621 s each on 32 vCPUs (AMD EPYC).", "single points of a free atom or molecule in VASP, in several spin states (r²SCAN, r²SCAN+rVV10, PBEsol, RPBE) (1 atoms): 28 s on 16 vCPUs (AMD EPYC).", "r²SCAN single point in VASP, with Bader's charges by critic2 (69 atoms): 279 s on 32 vCPUs (AMD EPYC)."]}